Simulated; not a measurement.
{"formula": "CaMnNb2N4", "space_group": "Cmcm", "property": "Bader charges", "method": {"name": "r²SCAN, with Bader's analysis of the density", "program": "our DFT code", "known_error": "In our tests on over 100 crystals, our DFT code's and VASP's mean charges of an element differed by 0.01 e in the median, and by about 0.3 e at most, in perchlorates, where our DFT code's match a calculation with all the electrons."}, "notes": ["A Bader charge is not an oxidation state: in a salt it's usually smaller, and in an alloy it also counts how the atoms share the space.", "Our own script averages the atoms' charges, and gives any maximum of the density on a bond between two like atoms of a non-metal or metalloid to those atoms.", "Electrons between the atoms, as in an electride, count as an atom's unless the density has a maximum there.", "The remaining notes are on the crystal's structure and ground state.", "A non-collinear magnetic order, of which none was calculated, may be lower.", "r²SCAN can give a metal moments that are too large, or that the real one lacks, and can choose the wrong order."], "caution": "The crystal's structure or ground state is in some doubt; see the notes after the results.", "values": {"mean_charges_e": {"Ca": 1.48, "Mn": 1.1, "Nb": 2.05, "N": -1.67}, "mean_basin_volumes_Å3": {"Ca": 11.2, "Mn": 8.9, "Nb": 11.0, "N": 12.5}}, "structure": {"cell": {"a": 3.135, "b": 10.744, "c": 10.925}, "sites": [["Ca", "4c", 0, 0.1019, 0.25], ["Mn", "4c", 0, 0.8341, 0.25], ["Nb", "8f", 0, 0.3696, 0.0458], ["N", "4a", 0, 0, 0], ["N", "4c", 0, 0.4377, 0.25], ["N", "8f", 0, 0.2722, 0.6109]], "relaxed_in": "r²SCAN", "starting_structure": "a calculated one from the Alexandria database"}, "ground_state": {"method": "r²SCAN", "program": "our DFT code", "energy_above_hull_meV_per_atom": 59, "magnetic_order": "antiferromagnetic"}, "notes_on_the_results": {"notes": ["The remaining notes are on the crystal's structure and ground state.", "In its magnetic order, a distortion strains the crystal by up to 0.3% and shifts atoms by up to 0.06 Å, which is averaged out in the structure that is given.", "The ground state's bands, in r²SCAN, touch or overlap only slightly, and that functional can close a real gap."]}, "run_times": {"this_property": ["Our DFT code, r²SCAN single point with Bader charges (32 atoms, 240 k-points, spin-polarised): 52 s on 16 vCPUs (AMD EPYC)."]}}